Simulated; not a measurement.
{"formula": "CsNa3Pb4Br12", "space_group": "Im-3", "property": "Bader charges", "method": {"name": "r²SCAN+rVV10, with Bader's analysis of the density", "program": "our DFT code", "known_error": "In our tests on over 100 crystals, our DFT code's and VASP's mean charges of an element differed by 0.01 e in the median, and by about 0.3 e at most, in perchlorates, where our DFT code's match a calculation with all the electrons."}, "notes": ["A Bader charge is not an oxidation state: in a salt it's usually smaller, and in an alloy it also counts how the atoms share the space.", "Our own script averages the atoms' charges, and gives any maximum of the density on a bond between two like atoms of a non-metal or metalloid to those atoms.", "The values leave out spin–orbit coupling.", "The remaining notes are on the crystal's structure and ground state.", "Without spin–orbit coupling, the gap in r²SCAN+rVV10 of a halide of Tl or Pb is typically about 10% too narrow.", "With spin–orbit coupling a gap in r²SCAN+rVV10 is usually too narrow, so it needn't be nearer the real one than the gap without."], "structure": {"cell": {"a": 11.191}, "sites": [["Cs", "2a", 0, 0, 0], ["Na", "6b", 0, 0.5, 0.5], ["Pb", "8c", 0.25, 0.25, 0.25], ["Br", "24g", 0, 0.1755, 0.31]], "relaxed_in": "r²SCAN+rVV10", "starting_structure": "a calculated one from the Alexandria database"}, "values": {"mean_charges_e": {"Cs": 0.87, "Na": 0.89, "Pb": 1.21, "Br": -0.7}, "mean_basin_volumes_Å3": {"Cs": 40.8, "Na": 11.0, "Pb": 24.8, "Br": 42.9}}, "ground_state": {"method": "r²SCAN+rVV10", "program": "our DFT code", "energy_above_hull_meV_per_atom": 59, "magnetic_order": "none"}, "run_times": {"this_property": ["Our DFT code, r²SCAN+rVV10 single point with Bader charges (20 atoms, 4×4×4 k-mesh): 61 s on 4 vCPUs (Intel Xeon)."]}}